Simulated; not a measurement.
{"formula": "CuMg14VO16", "space_group": "Pmmm", "property": "orbital make-up of the electronic states", "method": {"name": "r²SCAN+U (U = 1 eV on V), with Löwdin's projections of the states", "program": "our DFT code", "known_error": "In our tests on eleven compounds of Cr to Ni, VASP's U, which acts on other orbitals than our DFT code's, gave the d states 1 to 9 points more of the valence edge, in one made the lowest empty state another band's, and moved the d states' centre up by up to 0.4 eV and the anion's p down by up to 0.6 in the five where those were compared, while another choice of orbitals often changes a share by 10 to 60% of itself."}, "notes": ["Our DFT code projects the states on free atoms' orbitals, made orthogonal by Löwdin's method, and our own script averages over energy, so counts and shares are approximate.", "A shell's centre is the mean energy of the middle 80% of its filled states, over all its element's atoms, and its marks are the means around their 10% and 90% points. Its count includes its share of the bonds, so a formally empty shell has one too.", "What a shell has below the lowest energy that is counted, as in the 2s bands of N, O and F, is left out, so its count can be short.", "Energies are from the Fermi level, and states are counted down to −12 eV. A shell may have gaps between its marks, so its centre is a mean and needn't be a level. Weight in a distant band can pull a mark far out, and the centre too.", "The U lowers the filled states of the shell that it acts on and raises the empty ones, so these figures depend on its size.", "Densities of states are of both spins, and are converged to about 5%, except beside narrow peaks and in dips. Those at the Fermi level are averaged over about 0.1 eV, so beside a steep edge they take in its tail.", "The rest of the states lies in shells that aren't named, such as most elements' outer s, or in no orbital, as between the atoms. Most metals' empty p shells aren't projected on, so their neighbours' counts and shares take in part of that weight.", "The remaining notes are on the crystal's structure and ground state.", "r²SCAN binds monovalent Cu in oxides too weakly against divalent Cu and the metal, by about 0.1 eV for each Cu atom in our test against measurement. So it makes Cu₂O unstable against CuO and Cu, though the real one is stable.", "r²SCAN+U can choose the wrong magnetic order, or give one to a crystal that really has none."], "caution": "The crystal's structure or ground state is in some doubt; see the notes after the results.", "values": {"filled_shells": {"Cu 3d": {"electrons_per_atom": 9.6, "centre_eV": -1.96, "lower_mark_eV": -4.8, "upper_mark_eV": -0.8}, "V 3d": {"electrons_per_atom": 3.3, "centre_eV": -2.5, "lower_mark_eV": -6.8, "upper_mark_eV": -0.4}, "O 2p": {"electrons_per_atom": 5.5, "centre_eV": -5.04, "lower_mark_eV": -7.0, "upper_mark_eV": -3.7}}, "states_at_the_fermi_level_per_eV_per_atom": 0.051, "mean_states_per_eV_per_atom_in_ranges_from_the_fermi_level": {"−1.5 to 0 eV": 0.12, "−0.3 to 0 eV": 0.061, "0 to 0.3 eV": 0.056, "0 to 1.5 eV": 0.021}, "shares_at_the_fermi_level_percent": {"V 3d": 54, "Cu 3d": 26, "O 2p": 17, "the rest": 3}, "states_at_the_fermi_level_per_eV_per_atom_of_its_element": {"Cu 3d": 0.43, "V 3d": 0.88, "O 2p": 0.017}}, "structure": {"cell": {"a": 4.184, "b": 8.438, "c": 8.496}, "sites": [["Cu", "1a", 0, 0, 0], ["Mg", "1e", 0, 0.5, 0], ["Mg", "1g", 0, 0.5, 0.5], ["Mg", "2o", 0.5, 0.2487, 0], ["Mg", "2p", 0.5, 0.2524, 0.5], ["Mg", "2s", 0.5, 0, 0.244], ["Mg", "2t", 0.5, 0.5, 0.2487], ["Mg", "4u", 0, 0.2496, 0.2469], ["V", "1c", 0, 0, 0.5], ["O", "1b", 0.5, 0, 0], ["O", "1d", 0.5, 0, 0.5], ["O", "1f", 0.5, 0.5, 0], ["O", "1h", 0.5, 0.5, 0.5], ["O", "2m", 0, 0.2573, 0], ["O", "2n", 0, 0.2517, 0.5], ["O", "2q", 0, 0, 0.2626], ["O", "2r", 0, 0.5, 0.2515], ["O", "4v", 0.5, 0.2487, 0.2503]], "relaxed_in": "r²SCAN+U (U = 1 eV on V)", "starting_structure": "a calculated one from the Materials Project"}, "ground_state": {"method": "r²SCAN+U", "program": "our DFT code", "energy_above_hull_meV_per_atom": 58, "magnetic_order": "ferromagnetic", "kind_of_order_is_decided_in_this_method": false}, "notes_on_the_results": {"notes": ["Within 1.5 eV of the Fermi level the density of states, per eV and atom and averaged over about 0.1 eV, is highest (0.32) at −0.75 eV. It stays above half of that from −1.03 to −0.58 eV. Within 1.5 eV of the Fermi level it is lowest (0.000) at +1.30 eV.", "The remaining notes are on the crystal's structure and ground state.", "The magnetic order is undecided, since the lowest states are too close to rank with confidence.", "The electrons with a U may settle in several states, and this is the lowest that a search found in this cell.", "The ground state's Fermi level lies about 0.5 eV below a gap of about 1.6 eV, with 1 hole between them for every 32 atoms. A functional without exact exchange, or a high symmetry, can spread out a carrier that the real crystal traps.", "The crystal comes out as a metal with its U, which suits insulators: a U favours moments, and an order of charges or orbitals that would open a gap can be missed."]}, "run_times": {"this_property": ["Our DFT code, r²SCAN+U single point with density of states (32 atoms, 225 k-points, 1,024-point k-mesh for the density of states, spin-polarised): 3.0 min on 16 vCPUs (AMD EPYC)."]}}